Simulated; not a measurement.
{"material": "amorphous Ba₂Ga₂O₅ on GaN", "family": "amorphous insulators on GaN and silicon carbide", "design": {"channel": "GaN", "host": "Ga", "guest": "Ba", "share": 0.5, "nitrogen": 0}, "what": "one periodic stack of amorphous Ba₂Ga₂O₅ and GaN(0001), with two interfaces", "formula": "Ba24Ga144H18N120O69", "method": "Quenched from the melt with the learned potential PET-MAD, and partly relaxed in r²SCAN with the channel's inner planes held. The barriers use this stack's line-up, HSE06 edges for the channel, and dielectric-dependent PBE0 edges for the vibrating glass. The channel is two mirrored halves, whose backs are capped with hydrogen and face each other across a gap.", "check_against_measurements": {"summary": "Barriers for holes were compared with 18 photoemission values from three groups, mostly of simple oxides on GaN. A change of insulator within one group's values was 0.63 eV off, against 1.03 eV for predicting no change, but among the metal oxides alone it was hardly better than predicting no change. Barriers for electrons failed the same check (1.6 eV off, no better than no change), and oxynitrides, the interface's own dipole and the other properties are unchecked.", "properties": {"barrier for holes": {"bar": "missed, with an error in a change of 0.63 eV, where 0.5 was allowed and predicting no change gives 1.03", "least_change_taken_as_resolved": "0.65 eV"}}, "failed": {"barrier for electrons": "an error in a change of 1.63 eV, against a bar of 0.50 and 1.60 for predicting no change"}}, "known_limit": "Against 12 measured cases on GaN and SiC, ten of this method's conduction edges were within about 0.8 eV, as often high as low. MgO's was about 3 eV too low, and that of an oxide of Al and Ti 1.5 eV too high. So a change in the barrier for electrons between insulators was no better than predicting none.", "caveats": ["By our own rule, a cell is partly crystallised if its cations' strongest Bragg peak is over half a perfect crystal's. Glassy ones have 0.15 to 0.4 of it, and some lie between.", "The hybrid's gaps of these glasses can miss those of real films by about 2 eV either way. Silica's is 9.9 eV against a measured 8.9 (Afanas'ev and Stesmans, 2000), and MgO's barriers on GaN are 2.3 eV for holes and 0.1 for electrons, against a measured 1.2 and 2.8 (Supardan and colleagues, 2019)."], "against_photoemission": "This very pair wasn't compared. In the check's Ga₂O₃ on GaN, the insulator's conduction edge over the channel's valence edge is 0.38 eV below one group's measured value, and the barrier for holes is within 0.1 eV of one group's measured value. This design may miss by another amount.", "quench_ps": 14.1, "partly_crystallised": false, "strongest_bragg_peak_of_the_cations": 0.164, "barriers_ev": {"electrons": 1.195, "holes": 0.769}, "r2scan_gap_at_one_k_point_ev": 1.942, "largest_force_left_ev_angstrom": 0.08, "structure_from_learned_potential": {"lattice_angstrom": [[9.567, 5.524, 0.0], [-9.567, 5.524, 0.0], [0.0, 0.0, 49.722]], "sites_fractional": [["Ga", 0.999, 0.4975, 0.5647], ["Ga", 0.165, 0.8319, 0.5572], ["Ga", 0.0024, 0.0013, 0.5637], ["Ga", 0.1666, 0.3316, 0.562], ["Ga", 0.3352, 0.6664, 0.5628], ["Ga", 0.3306, 0.1652, 0.5649], ["Ga", 0.4979, 0.5008, 0.5629], ["Ga", 0.6754, 0.836, 0.565], ["Ga", 0.5044, 0.9943, 0.566], ["Ga", 0.6636, 0.3297, 0.5652], ["Ga", 0.8312, 0.6615, 0.563], ["Ga", 0.8395, 0.1708, 0.5643], ["N", 0.1666, 0.6654, 0.5509], ["N", 0.3371, 0.9981, 0.5529], ["N", 0.1676, 0.1647, 0.5505], ["N", 0.333, 0.5011, 0.5501], ["N", 0.5046, 0.8309, 0.5517], ["N", 0.4983, 0.3316, 0.5513], ["N", 0.6667, 0.6673, 0.5512], ["N", 0.8368, 0.0021, 0.5508], ["N", 0.665, 0.1633, 0.5524], ["N", 0.8321, 0.4948, 0.5516], ["N", 0.9987, 0.8313, 0.5501], ["N", 0.0008, 0.3356, 0.5503], ["Ga", 0.1662, 0.6644, 0.5112], ["Ga", 0.3363, 0.002, 0.5119], ["Ga", 0.1668, 0.1663, 0.5117], ["Ga", 0.3335, 0.4999, 0.5114], ["Ga", 0.5014, 0.8334, 0.5122], ["Ga", 0.5003, 0.3333, 0.5123], ["Ga", 0.6663, 0.6672, 0.512], ["Ga", 0.8335, 0.0005, 0.512], ["Ga", 0.6667, 0.1665, 0.5128], ["Ga", 0.833, 0.4986, 0.5123], ["Ga", 0.9982, 0.8333, 0.5109], ["Ga", 0.9996, 0.3333, 0.5117], ["N", 0.0, 0.5, 0.4992], ["N", 0.1667, 0.8333, 0.4992], ["N", 0.0, 0.0, 0.4992], ["N", 0.1667, 0.3333, 0.4992], ["N", 0.3333, 0.6667, 0.4992], ["N", 0.3333, 0.1667, 0.4992], ["N", 0.5, 0.5, 0.4992], ["N", 0.6667, 0.8333, 0.4992], ["N", 0.5, 0.0, 0.4992], ["N", 0.6667, 0.3333, 0.4992], ["N", 0.8333, 0.6667, 0.4992], ["N", 0.8333, 0.1667, 0.4992], ["Ga", 0.0, 0.5, 0.4598], ["Ga", 0.1667, 0.8333, 0.4598], ["Ga", 0.0, 0.0, 0.4598], ["Ga", 0.1667, 0.3333, 0.4598], ["Ga", 0.3333, 0.6667, 0.4598], ["Ga", 0.3333, 0.1667, 0.4598], ["Ga", 0.5, 0.5, 0.4598], ["Ga", 0.6667, 0.8333, 0.4598], ["Ga", 0.5, 0.0, 0.4598], ["Ga", 0.6667, 0.3333, 0.4598], ["Ga", 0.8333, 0.6667, 0.4598], ["Ga", 0.8333, 0.1667, 0.4598], ["N", 0.1667, 0.6667, 0.447], ["N", 0.3333, 1.0, 0.447], ["N", 0.1667, 0.1667, 0.447], ["N", 0.3333, 0.5, 0.447], ["N", 0.5, 0.8333, 0.447], ["N", 0.5, 0.3333, 0.447], ["N", 0.6667, 0.6667, 0.447], ["N", 0.8333, 1.0, 0.447], ["N", 0.6667, 0.1667, 0.447], ["N", 0.8333, 0.5, 0.447], ["N", 0.0, 0.8333, 0.447], ["N", 1.0, 0.3333, 0.447], ["Ga", 0.1667, 0.6667, 0.4076], ["Ga", 0.3333, 1.0, 0.4076], ["Ga", 0.1667, 0.1667, 0.4076], ["Ga", 0.3333, 0.5, 0.4076], ["Ga", 0.5, 0.8333, 0.4076], ["Ga", 0.5, 0.3333, 0.4076], ["Ga", 0.6667, 0.6667, 0.4076], ["Ga", 0.8333, 1.0, 0.4076], ["Ga", 0.6667, 0.1667, 0.4076], ["Ga", 0.8333, 0.5, 0.4076], ["Ga", 0.0, 0.8333, 0.4076], ["Ga", 1.0, 0.3333, 0.4076], ["N", 0.0, 0.5, 0.3947], ["N", 0.1667, 0.8333, 0.3947], ["N", 0.0, 0.0, 0.3947], ["N", 0.1667, 0.3333, 0.3947], ["N", 0.3333, 0.6667, 0.3947], ["N", 0.3333, 0.1667, 0.3947], ["N", 0.5, 0.5, 0.3947], ["N", 0.6667, 0.8333, 0.3947], ["N", 0.5, 0.0, 0.3947], ["N", 0.6667, 0.3333, 0.3947], ["N", 0.8333, 0.6667, 0.3947], ["N", 0.8333, 0.1667, 0.3947], ["Ga", 0.0, 0.5, 0.3554], ["Ga", 0.1667, 0.8333, 0.3554], ["Ga", 0.0, 0.0, 0.3554], ["Ga", 0.1667, 0.3333, 0.3554], ["Ga", 0.3333, 0.6667, 0.3554], ["Ga", 0.3333, 0.1667, 0.3554], ["Ga", 0.5, 0.5, 0.3554], ["Ga", 0.6667, 0.8333, 0.3554], ["Ga", 0.5, 0.0, 0.3554], ["Ga", 0.6667, 0.3333, 0.3554], ["Ga", 0.8333, 0.6667, 0.3554], ["Ga", 0.8333, 0.1667, 0.3554], ["N", 0.1667, 0.6667, 0.3425], ["N", 0.3333, 1.0, 0.3425], ["N", 0.1667, 0.1667, 0.3425], ["N", 0.3333, 0.5, 0.3425], ["N", 0.5, 0.8333, 0.3425], ["N", 0.5, 0.3333, 0.3425], ["N", 0.6667, 0.6667, 0.3425], ["N", 0.8333, 1.0, 0.3425], ["N", 0.6667, 0.1667, 0.3425], ["N", 0.8333, 0.5, 0.3425], ["N", 0.0, 0.8333, 0.3425], ["N", 1.0, 0.3333, 0.3425], ["H", 0.3333, 1.0, 0.322], ["H", 0.1667, 0.1667, 0.322], ["H", 0.3333, 0.5, 0.322], ["H", 0.5, 0.8333, 0.322], ["H", 0.6667, 0.6667, 0.322], ["H", 0.6667, 0.1667, 0.322], ["H", 0.8333, 0.5, 0.322], ["H", 0.0, 0.8333, 0.322], ["H", 1.0, 0.3333, 0.322], ["Ga", 0.0045, 0.5011, 0.9969], ["Ga", 0.1663, 0.8314, 0.0012], ["Ga", 0.0009, 0.9995, 0.0009], ["Ga", 0.1687, 0.3331, 0.9999], ["Ga", 0.3363, 0.6688, 0.0014], ["Ga", 0.3335, 0.1659, 0.0005], ["Ga", 0.5006, 0.5028, 0.0014], ["Ga", 0.6711, 0.8375, 0.0009], ["Ga", 0.5028, 0.0028, 0.0003], ["Ga", 0.6698, 0.3317, 0.9997], ["Ga", 0.8314, 0.6661, 0.9987], ["Ga", 0.8363, 0.1701, 0.0013], ["N", 0.1665, 0.6652, 0.0132], ["N", 0.3354, 0.0008, 0.0131], ["N", 0.1683, 0.1673, 0.013], ["N", 0.3319, 0.4985, 0.0137], ["N", 0.5039, 0.8371, 0.0128], ["N", 0.5011, 0.3329, 0.0124], ["N", 0.6691, 0.6701, 0.0135], ["N", 0.8362, 0.0028, 0.0135], ["N", 0.6682, 0.1657, 0.0138], ["N", 0.8377, 0.5016, 0.0113], ["N", 0.9982, 0.8317, 0.0128], ["N", 0.0036, 0.3361, 0.0124], ["Ga", 0.1658, 0.6656, 0.0521], ["Ga", 0.3338, 0.0001, 0.0523], ["Ga", 0.167, 0.1671, 0.0523], ["Ga", 0.3329, 0.4995, 0.0525], ["Ga", 0.5007, 0.8341, 0.0523], ["Ga", 0.5004, 0.3331, 0.0519], ["Ga", 0.6677, 0.6673, 0.0524], ["Ga", 0.8337, 0.0004, 0.0525], ["Ga", 0.6667, 0.1665, 0.0525], ["Ga", 0.8348, 0.5006, 0.0512], ["Ga", 0.9992, 0.8326, 0.052], ["Ga", 0.0009, 0.3347, 0.0518], ["N", 0.0, 0.5, 0.0651], ["N", 0.1667, 0.8333, 0.0651], ["N", 0.0, 0.0, 0.0651], ["N", 0.1667, 0.3333, 0.0651], ["N", 0.3333, 0.6667, 0.0651], ["N", 0.3333, 0.1667, 0.0651], ["N", 0.5, 0.5, 0.0651], ["N", 0.6667, 0.8333, 0.0651], ["N", 0.5, 0.0, 0.0651], ["N", 0.6667, 0.3333, 0.0651], ["N", 0.8333, 0.6667, 0.0651], ["N", 0.8333, 0.1667, 0.0651], ["Ga", 0.0, 0.5, 0.1045], ["Ga", 0.1667, 0.8333, 0.1045], ["Ga", 0.0, 0.0, 0.1045], ["Ga", 0.1667, 0.3333, 0.1045], ["Ga", 0.3333, 0.6667, 0.1045], ["Ga", 0.3333, 0.1667, 0.1045], ["Ga", 0.5, 0.5, 0.1045], ["Ga", 0.6667, 0.8333, 0.1045], ["Ga", 0.5, 0.0, 0.1045], ["Ga", 0.6667, 0.3333, 0.1045], ["Ga", 0.8333, 0.6667, 0.1045], ["Ga", 0.8333, 0.1667, 0.1045], ["N", 0.1667, 0.6667, 0.1173], ["N", 0.3333, 1.0, 0.1173], ["N", 0.1667, 0.1667, 0.1173], ["N", 0.3333, 0.5, 0.1173], ["N", 0.5, 0.8333, 0.1173], ["N", 0.5, 0.3333, 0.1173], ["N", 0.6667, 0.6667, 0.1173], ["N", 0.8333, 1.0, 0.1173], ["N", 0.6667, 0.1667, 0.1173], ["N", 0.8333, 0.5, 0.1173], ["N", 0.0, 0.8333, 0.1173], ["N", 1.0, 0.3333, 0.1173], ["Ga", 0.1667, 0.6667, 0.1567], ["Ga", 0.3333, 1.0, 0.1567], ["Ga", 0.1667, 0.1667, 0.1567], ["Ga", 0.3333, 0.5, 0.1567], ["Ga", 0.5, 0.8333, 0.1567], ["Ga", 0.5, 0.3333, 0.1567], ["Ga", 0.6667, 0.6667, 0.1567], ["Ga", 0.8333, 1.0, 0.1567], ["Ga", 0.6667, 0.1667, 0.1567], ["Ga", 0.8333, 0.5, 0.1567], ["Ga", 0.0, 0.8333, 0.1567], ["Ga", 1.0, 0.3333, 0.1567], ["N", 0.0, 0.5, 0.1696], ["N", 0.1667, 0.8333, 0.1696], ["N", 0.0, 0.0, 0.1696], ["N", 0.1667, 0.3333, 0.1696], ["N", 0.3333, 0.6667, 0.1696], ["N", 0.3333, 0.1667, 0.1696], ["N", 0.5, 0.5, 0.1696], ["N", 0.6667, 0.8333, 0.1696], ["N", 0.5, 0.0, 0.1696], ["N", 0.6667, 0.3333, 0.1696], ["N", 0.8333, 0.6667, 0.1696], ["N", 0.8333, 0.1667, 0.1696], ["Ga", 0.0, 0.5, 0.2089], ["Ga", 0.1667, 0.8333, 0.2089], ["Ga", 0.0, 0.0, 0.2089], ["Ga", 0.1667, 0.3333, 0.2089], ["Ga", 0.3333, 0.6667, 0.2089], ["Ga", 0.3333, 0.1667, 0.2089], ["Ga", 0.5, 0.5, 0.2089], ["Ga", 0.6667, 0.8333, 0.2089], ["Ga", 0.5, 0.0, 0.2089], ["Ga", 0.6667, 0.3333, 0.2089], ["Ga", 0.8333, 0.6667, 0.2089], ["Ga", 0.8333, 0.1667, 0.2089], ["N", 0.1667, 0.6667, 0.2218], ["N", 0.3333, 1.0, 0.2218], ["N", 0.1667, 0.1667, 0.2218], ["N", 0.3333, 0.5, 0.2218], ["N", 0.5, 0.8333, 0.2218], ["N", 0.5, 0.3333, 0.2218], ["N", 0.6667, 0.6667, 0.2218], ["N", 0.8333, 1.0, 0.2218], ["N", 0.6667, 0.1667, 0.2218], ["N", 0.8333, 0.5, 0.2218], ["N", 0.0, 0.8333, 0.2218], ["N", 1.0, 0.3333, 0.2218], ["H", 0.3333, 1.0, 0.2423], ["H", 0.1667, 0.1667, 0.2423], ["H", 0.3333, 0.5, 0.2423], ["H", 0.5, 0.8333, 0.2423], ["H", 0.6667, 0.6667, 0.2423], ["H", 0.6667, 0.1667, 0.2423], ["H", 0.8333, 0.5, 0.2423], ["H", 0.0, 0.8333, 0.2423], ["H", 1.0, 0.3333, 0.2423], ["O", 0.3775, 0.8427, 0.6551], ["Ga", 0.8644, 0.8289, 0.6149], ["O", 0.017, 0.9541, 0.8699], ["O", 0.2233, 0.5365, 0.9129], ["O", 0.3496, 0.205, 0.7505], ["O", 0.3983, 0.3175, 0.8076], ["Ga", 0.0747, 0.9118, 0.8375], ["O", 0.0197, 0.5109, 0.6017], ["O", 0.4642, 0.6926, 0.731], ["O", 0.6212, 0.5623, 0.7035], ["O", 0.9837, 0.4706, 0.8191], ["O", 0.9615, 0.72, 0.8284], ["O", 0.8651, 0.162, 0.8174], ["Ba", 0.5227, 0.358, 0.9329], ["Ga", 0.3214, 0.9863, 0.9491], ["Ga", 0.4961, 0.752, 0.8454], ["O", 0.1005, 0.5157, 0.7407], ["O", 0.7189, 0.8669, 0.6025], ["Ba", 0.7125, 0.8049, 0.6777], ["O", 0.9801, 0.1964, 0.7469], ["O", 0.346, 0.6669, 0.9651], ["Ga", 0.6566, 0.6739, 0.9493], ["O", 0.7848, 0.2609, 0.8652], ["O", 0.2581, 0.1991, 0.9119], ["Ba", 0.165, 0.8808, 0.6735], ["Ga", 0.5946, 0.6293, 0.735], ["Ba", 0.1386, 0.1681, 0.6357], ["Ga", 0.8187, 0.2929, 0.8292], ["Ga", 0.4357, 0.7916, 0.6252], ["O", 0.6695, 0.3062, 0.9639], ["O", 0.3175, 0.6593, 0.6004], ["Ba", 0.372, 0.4602, 0.8849], ["Ba", 0.3907, 0.3057, 0.6962], ["O", 0.6635, 0.2492, 0.9129], ["Ba", 0.2391, 0.6009, 0.692], ["O", 0.0134, 0.984, 0.5998], ["O", 0.5207, 0.7017, 0.6417], ["Ga", 0.5314, 0.9968, 0.6719], ["O", 0.9264, 0.5981, 0.7686], ["Ba", 0.8413, 0.5055, 0.6353], ["O", 0.3093, 0.9324, 0.9146], ["Ga", 0.7393, 0.3821, 0.8842], ["O", 0.5093, 0.522, 0.9654], ["Ba", 0.4517, 0.0811, 0.8765], ["O", 0.248, 0.9277, 0.8436], ["O", 0.4493, 0.3746, 0.6462], ["Ga", 0.1414, 0.3685, 0.7417], ["Ba", 0.8904, 0.2453, 0.6944], ["O", 0.1721, 0.8392, 0.9648], ["Ga", 0.6091, 0.8792, 0.7345], ["O", 0.5189, 0.8798, 0.8693], ["Ba", 0.5088, 0.1047, 0.7331], ["Ga", 0.4223, 0.5178, 0.6331], ["O", 0.4467, 0.0909, 0.6832], ["Ba", 0.0801, 0.0303, 0.7352], ["O", 0.9127, 0.5289, 0.8919], ["O", 0.7158, 0.0384, 0.9212], ["O", 0.6719, 0.2832, 0.81], ["O", 0.8126, 0.6674, 0.9615], ["Ba", 0.9595, 0.3298, 0.9129], ["Ga", 0.1612, 0.4862, 0.6135], ["O", 0.2578, 0.4107, 0.7708], ["O", 0.3299, 0.1669, 0.6017], ["Ga", 0.1082, 0.6799, 0.7523], ["Ba", 0.4726, 0.8069, 0.9238], ["O", 0.6178, 0.9689, 0.7026], ["Ba", 0.8441, 0.5495, 0.7155], ["O", 0.4858, 0.4867, 0.5997], ["O", 0.4974, 0.0146, 0.9617], ["O", 0.6939, 0.0383, 0.6522], ["O", 0.1658, 0.3393, 0.5981], ["Ba", 0.3586, 0.0718, 0.8017], ["O", 0.1089, 0.2631, 0.8705], ["Ga", 0.7096, 0.0279, 0.616], ["O", 0.6931, 0.8497, 0.9626], ["Ba", 0.8455, 0.3091, 0.7697], ["O", 0.7464, 0.8239, 0.7363], ["O", 0.968, 0.4966, 0.6773], ["O", 0.0837, 0.0218, 0.8086], ["O", 0.986, 0.0958, 0.9183], ["Ga", 0.105, 0.1188, 0.8888], ["Ba", 0.1394, 0.6549, 0.8619], ["Ga", 0.2035, 0.516, 0.9497], ["O", 0.8354, 0.6683, 0.5991], ["O", 0.1928, 0.7413, 0.786], ["Ba", 0.8185, 0.9494, 0.7908], ["O", 0.6449, 0.3279, 0.6022], ["Ba", 0.9991, 0.7303, 0.9268], ["O", 0.3329, 0.5922, 0.842], ["Ga", 0.486, 0.3236, 0.6131], ["Ga", 0.8391, 0.0188, 0.9457], ["O", 0.7425, 0.2981, 0.724], ["Ga", 0.395, 0.3584, 0.772], ["Ga", 0.6715, 0.1593, 0.945], ["O", 0.1975, 0.3656, 0.7075], ["O", 0.0336, 0.5004, 0.9599], ["O", 0.5995, 0.6467, 0.9146], ["Ba", 0.7947, 0.0221, 0.87], ["O", 0.8473, 0.18, 0.6008], ["O", 0.1775, 0.3335, 0.9611], ["Ga", 0.1551, 0.1651, 0.9451], ["O", 0.1332, 0.7919, 0.7236], ["O", 0.5922, 0.9611, 0.7644], ["Ba", 0.3933, 0.6753, 0.7837], ["O", 0.5593, 0.5288, 0.7659], ["Ga", 0.0104, 0.6357, 0.8024], ["Ba", 0.65, 0.4979, 0.8221], ["O", 0.904, 0.81, 0.6494], ["O", 0.2418, 0.4732, 0.6448], ["O", 0.6266, 0.7745, 0.8218], ["O", 0.524, 0.956, 0.6029], ["O", 0.5852, 0.385, 0.872], ["O", 0.9992, 0.0201, 0.9638], ["Ba", 0.1429, 0.2897, 0.8199], ["O", 0.3072, 0.1435, 0.9622], ["O", 0.8294, 0.1652, 0.9639], ["O", 0.1412, 0.0752, 0.6872]]}, "structure_after_r2scan": {"lattice_angstrom": [[9.567, 5.524, 0.0], [-9.567, 5.524, 0.0], [0.0, 0.0, 49.722]], "sites_fractional": [["Ga", 0.9987, 0.4976, 0.565], ["Ga", 0.1648, 0.8319, 0.5577], ["Ga", 0.0016, 0.0009, 0.5644], ["Ga", 0.1659, 0.3312, 0.5624], ["Ga", 0.3349, 0.6663, 0.5631], ["Ga", 0.3303, 0.1653, 0.5652], ["Ga", 0.4976, 0.501, 0.5634], ["Ga", 0.6743, 0.8364, 0.5653], ["Ga", 0.5032, 0.9942, 0.5662], ["Ga", 0.6627, 0.3296, 0.5657], ["Ga", 0.8309, 0.6621, 0.5636], ["Ga", 0.8386, 0.1705, 0.5649], ["N", 0.1664, 0.6654, 0.551], ["N", 0.3368, 0.9985, 0.5528], ["N", 0.1669, 0.1642, 0.5508], ["N", 0.3326, 0.5008, 0.5503], ["N", 0.5039, 0.8312, 0.5518], ["N", 0.498, 0.3321, 0.5514], ["N", 0.6663, 0.6676, 0.5514], ["N", 0.8364, 0.0024, 0.5511], ["N", 0.6645, 0.1634, 0.5526], ["N", 0.8316, 0.4952, 0.5519], ["N", 0.9986, 0.8316, 0.5504], ["N", 0.9999, 0.3351, 0.5505], ["Ga", 0.1662, 0.6645, 0.5113], ["Ga", 0.3362, 0.0021, 0.512], ["Ga", 0.1666, 0.1662, 0.512], ["Ga", 0.3335, 0.4999, 0.5116], ["Ga", 0.5014, 0.8335, 0.5124], ["Ga", 0.5002, 0.3334, 0.5124], ["Ga", 0.6662, 0.6673, 0.5122], ["Ga", 0.8336, 0.0007, 0.5123], ["Ga", 0.6667, 0.1666, 0.513], ["Ga", 0.8328, 0.4987, 0.5126], ["Ga", 0.9981, 0.8334, 0.5112], ["Ga", 0.9993, 0.3331, 0.5119], ["N", 0.0, 0.5, 0.4992], ["N", 0.1667, 0.8333, 0.4992], ["N", 0.0, 0.0, 0.4992], ["N", 0.1667, 0.3333, 0.4992], ["N", 0.3333, 0.6667, 0.4992], ["N", 0.3333, 0.1667, 0.4992], ["N", 0.5, 0.5, 0.4992], ["N", 0.6667, 0.8333, 0.4992], ["N", 0.5, 0.0, 0.4992], ["N", 0.6667, 0.3333, 0.4992], ["N", 0.8333, 0.6667, 0.4992], ["N", 0.8333, 0.1667, 0.4992], ["Ga", 0.0, 0.5, 0.4598], ["Ga", 0.1667, 0.8333, 0.4598], ["Ga", 0.0, 0.0, 0.4598], ["Ga", 0.1667, 0.3333, 0.4598], ["Ga", 0.3333, 0.6667, 0.4598], ["Ga", 0.3333, 0.1667, 0.4598], ["Ga", 0.5, 0.5, 0.4598], ["Ga", 0.6667, 0.8333, 0.4598], ["Ga", 0.5, 0.0, 0.4598], ["Ga", 0.6667, 0.3333, 0.4598], ["Ga", 0.8333, 0.6667, 0.4598], ["Ga", 0.8333, 0.1667, 0.4598], ["N", 0.1667, 0.6667, 0.447], ["N", 0.3333, 1.0, 0.447], ["N", 0.1667, 0.1667, 0.447], ["N", 0.3333, 0.5, 0.447], ["N", 0.5, 0.8333, 0.447], ["N", 0.5, 0.3333, 0.447], ["N", 0.6667, 0.6667, 0.447], ["N", 0.8333, 1.0, 0.447], ["N", 0.6667, 0.1667, 0.447], ["N", 0.8333, 0.5, 0.447], ["N", 0.0, 0.8333, 0.447], ["N", 1.0, 0.3333, 0.447], ["Ga", 0.1667, 0.6667, 0.4076], ["Ga", 0.3333, 1.0, 0.4076], ["Ga", 0.1667, 0.1667, 0.4076], ["Ga", 0.3333, 0.5, 0.4076], ["Ga", 0.5, 0.8333, 0.4076], ["Ga", 0.5, 0.3333, 0.4076], ["Ga", 0.6667, 0.6667, 0.4076], ["Ga", 0.8333, 1.0, 0.4076], ["Ga", 0.6667, 0.1667, 0.4076], ["Ga", 0.8333, 0.5, 0.4076], ["Ga", 0.0, 0.8333, 0.4076], ["Ga", 1.0, 0.3333, 0.4076], ["N", 0.0, 0.5, 0.3947], ["N", 0.1667, 0.8333, 0.3947], ["N", 0.0, 0.0, 0.3947], ["N", 0.1667, 0.3333, 0.3947], ["N", 0.3333, 0.6667, 0.3947], ["N", 0.3333, 0.1667, 0.3947], ["N", 0.5, 0.5, 0.3947], ["N", 0.6667, 0.8333, 0.3947], ["N", 0.5, 0.0, 0.3947], ["N", 0.6667, 0.3333, 0.3947], ["N", 0.8333, 0.6667, 0.3947], ["N", 0.8333, 0.1667, 0.3947], ["Ga", 0.0, 0.5, 0.3554], ["Ga", 0.1667, 0.8333, 0.3554], ["Ga", 0.0, 0.0, 0.3554], ["Ga", 0.1667, 0.3333, 0.3554], ["Ga", 0.3333, 0.6667, 0.3554], ["Ga", 0.3333, 0.1667, 0.3554], ["Ga", 0.5, 0.5, 0.3554], ["Ga", 0.6667, 0.8333, 0.3554], ["Ga", 0.5, 0.0, 0.3554], ["Ga", 0.6667, 0.3333, 0.3554], ["Ga", 0.8333, 0.6667, 0.3554], ["Ga", 0.8333, 0.1667, 0.3554], ["N", 0.1667, 0.6667, 0.3425], ["N", 0.3333, 1.0, 0.3425], ["N", 0.1667, 0.1667, 0.3425], ["N", 0.3333, 0.5, 0.3425], ["N", 0.5, 0.8333, 0.3425], ["N", 0.5, 0.3333, 0.3425], ["N", 0.6667, 0.6667, 0.3425], ["N", 0.8333, 1.0, 0.3425], ["N", 0.6667, 0.1667, 0.3425], ["N", 0.8333, 0.5, 0.3425], ["N", 0.0, 0.8333, 0.3425], ["N", 1.0, 0.3333, 0.3425], ["H", 0.3333, 1.0, 0.322], ["H", 0.1667, 0.1667, 0.322], ["H", 0.3333, 0.5, 0.322], ["H", 0.5, 0.8333, 0.322], ["H", 0.6667, 0.6667, 0.322], ["H", 0.6667, 0.1667, 0.322], ["H", 0.8333, 0.5, 0.322], ["H", 0.0, 0.8333, 0.322], ["H", 1.0, 0.3333, 0.322], ["Ga", 0.0026, 0.501, 0.9979], ["Ga", 0.1654, 0.8323, 0.0022], ["Ga", 0.9986, 0.0003, 0.0007], ["Ga", 0.1676, 0.3328, 0.9998], ["Ga", 0.3344, 0.6684, 0.0013], ["Ga", 0.3309, 0.1661, 0.0002], ["Ga", 0.4998, 0.5036, 0.0015], ["Ga", 0.6694, 0.8379, 0.0007], ["Ga", 0.5007, 0.0036, 0.0001], ["Ga", 0.6676, 0.3324, 0.9994], ["Ga", 0.8292, 0.6672, 0.9988], ["Ga", 0.834, 0.1701, 0.0009], ["N", 0.1656, 0.6655, 0.0136], ["N", 0.3347, 0.0026, 0.0133], ["N", 0.1666, 0.1674, 0.013], ["N", 0.3308, 0.4987, 0.0137], ["N", 0.5021, 0.8375, 0.0126], ["N", 0.4992, 0.333, 0.0124], ["N", 0.6678, 0.6712, 0.0137], ["N", 0.8341, 0.0032, 0.0135], ["N", 0.6666, 0.1666, 0.0136], ["N", 0.8356, 0.5023, 0.0114], ["N", 0.9965, 0.8328, 0.0129], ["N", 0.0023, 0.3354, 0.0124], ["Ga", 0.1658, 0.6656, 0.0523], ["Ga", 0.3341, 0.0008, 0.0524], ["Ga", 0.1668, 0.1672, 0.0522], ["Ga", 0.3326, 0.4994, 0.0524], ["Ga", 0.5005, 0.8342, 0.0521], ["Ga", 0.5001, 0.333, 0.0518], ["Ga", 0.6675, 0.6676, 0.0524], ["Ga", 0.8333, 0.0005, 0.0524], ["Ga", 0.6665, 0.1666, 0.0523], ["Ga", 0.8343, 0.5007, 0.0512], ["Ga", 0.9986, 0.8328, 0.0521], ["Ga", 0.0007, 0.3343, 0.0518], ["N", 0.0, 0.5, 0.0651], ["N", 0.1667, 0.8333, 0.0651], ["N", 0.0, 0.0, 0.0651], ["N", 0.1667, 0.3333, 0.0651], ["N", 0.3333, 0.6667, 0.0651], ["N", 0.3333, 0.1667, 0.0651], ["N", 0.5, 0.5, 0.0651], ["N", 0.6667, 0.8333, 0.0651], ["N", 0.5, 0.0, 0.0651], ["N", 0.6667, 0.3333, 0.0651], ["N", 0.8333, 0.6667, 0.0651], ["N", 0.8333, 0.1667, 0.0651], ["Ga", 0.0, 0.5, 0.1045], ["Ga", 0.1667, 0.8333, 0.1045], ["Ga", 0.0, 0.0, 0.1045], ["Ga", 0.1667, 0.3333, 0.1045], ["Ga", 0.3333, 0.6667, 0.1045], ["Ga", 0.3333, 0.1667, 0.1045], ["Ga", 0.5, 0.5, 0.1045], ["Ga", 0.6667, 0.8333, 0.1045], ["Ga", 0.5, 0.0, 0.1045], ["Ga", 0.6667, 0.3333, 0.1045], ["Ga", 0.8333, 0.6667, 0.1045], ["Ga", 0.8333, 0.1667, 0.1045], ["N", 0.1667, 0.6667, 0.1173], ["N", 0.3333, 1.0, 0.1173], ["N", 0.1667, 0.1667, 0.1173], ["N", 0.3333, 0.5, 0.1173], ["N", 0.5, 0.8333, 0.1173], ["N", 0.5, 0.3333, 0.1173], ["N", 0.6667, 0.6667, 0.1173], ["N", 0.8333, 1.0, 0.1173], ["N", 0.6667, 0.1667, 0.1173], ["N", 0.8333, 0.5, 0.1173], ["N", 0.0, 0.8333, 0.1173], ["N", 1.0, 0.3333, 0.1173], ["Ga", 0.1667, 0.6667, 0.1567], ["Ga", 0.3333, 1.0, 0.1567], ["Ga", 0.1667, 0.1667, 0.1567], ["Ga", 0.3333, 0.5, 0.1567], ["Ga", 0.5, 0.8333, 0.1567], ["Ga", 0.5, 0.3333, 0.1567], ["Ga", 0.6667, 0.6667, 0.1567], ["Ga", 0.8333, 1.0, 0.1567], ["Ga", 0.6667, 0.1667, 0.1567], ["Ga", 0.8333, 0.5, 0.1567], ["Ga", 0.0, 0.8333, 0.1567], ["Ga", 1.0, 0.3333, 0.1567], ["N", 0.0, 0.5, 0.1696], ["N", 0.1667, 0.8333, 0.1696], ["N", 0.0, 0.0, 0.1696], ["N", 0.1667, 0.3333, 0.1696], ["N", 0.3333, 0.6667, 0.1696], ["N", 0.3333, 0.1667, 0.1696], ["N", 0.5, 0.5, 0.1696], ["N", 0.6667, 0.8333, 0.1696], ["N", 0.5, 0.0, 0.1696], ["N", 0.6667, 0.3333, 0.1696], ["N", 0.8333, 0.6667, 0.1696], ["N", 0.8333, 0.1667, 0.1696], ["Ga", 0.0, 0.5, 0.2089], ["Ga", 0.1667, 0.8333, 0.2089], ["Ga", 0.0, 0.0, 0.2089], ["Ga", 0.1667, 0.3333, 0.2089], ["Ga", 0.3333, 0.6667, 0.2089], ["Ga", 0.3333, 0.1667, 0.2089], ["Ga", 0.5, 0.5, 0.2089], ["Ga", 0.6667, 0.8333, 0.2089], ["Ga", 0.5, 0.0, 0.2089], ["Ga", 0.6667, 0.3333, 0.2089], ["Ga", 0.8333, 0.6667, 0.2089], ["Ga", 0.8333, 0.1667, 0.2089], ["N", 0.1667, 0.6667, 0.2218], ["N", 0.3333, 1.0, 0.2218], ["N", 0.1667, 0.1667, 0.2218], ["N", 0.3333, 0.5, 0.2218], ["N", 0.5, 0.8333, 0.2218], ["N", 0.5, 0.3333, 0.2218], ["N", 0.6667, 0.6667, 0.2218], ["N", 0.8333, 1.0, 0.2218], ["N", 0.6667, 0.1667, 0.2218], ["N", 0.8333, 0.5, 0.2218], ["N", 0.0, 0.8333, 0.2218], ["N", 1.0, 0.3333, 0.2218], ["H", 0.3333, 1.0, 0.2423], ["H", 0.1667, 0.1667, 0.2423], ["H", 0.3333, 0.5, 0.2423], ["H", 0.5, 0.8333, 0.2423], ["H", 0.6667, 0.6667, 0.2423], ["H", 0.6667, 0.1667, 0.2423], ["H", 0.8333, 0.5, 0.2423], ["H", 0.0, 0.8333, 0.2423], ["H", 1.0, 0.3333, 0.2423], ["O", 0.3662, 0.8382, 0.6549], ["Ga", 0.8577, 0.8287, 0.6157], ["O", 0.9973, 0.9789, 0.8638], ["O", 0.2102, 0.5369, 0.9132], ["O", 0.341, 0.2091, 0.751], ["O", 0.3796, 0.3141, 0.8089], ["Ga", 0.0558, 0.9217, 0.8329], ["O", 0.019, 0.5112, 0.602], ["O", 0.4429, 0.6847, 0.7313], ["O", 0.6089, 0.5625, 0.7055], ["O", 0.9505, 0.4731, 0.8191], ["O", 0.9387, 0.727, 0.8271], ["O", 0.8443, 0.1628, 0.8163], ["Ba", 0.51, 0.3576, 0.9323], ["Ga", 0.3142, 0.9862, 0.9491], ["Ga", 0.4681, 0.7546, 0.8448], ["O", 0.0926, 0.5235, 0.742], ["O", 0.7129, 0.8662, 0.6028], ["Ba", 0.7032, 0.8065, 0.6794], ["O", 0.9618, 0.2012, 0.7455], ["O", 0.3386, 0.6626, 0.965], ["Ga", 0.6546, 0.6759, 0.9487], ["O", 0.7589, 0.2513, 0.864], ["O", 0.2465, 0.1955, 0.9104], ["Ba", 0.1539, 0.8847, 0.6741], ["Ga", 0.5784, 0.6285, 0.7366], ["Ba", 0.1346, 0.1682, 0.6363], ["Ga", 0.7931, 0.2891, 0.8283], ["Ga", 0.4313, 0.7907, 0.6256], ["O", 0.6628, 0.3083, 0.9634], ["O", 0.3162, 0.658, 0.6005], ["Ba", 0.3615, 0.4662, 0.8838], ["Ba", 0.375, 0.3091, 0.697], ["O", 0.647, 0.2457, 0.9126], ["Ba", 0.2302, 0.6042, 0.6917], ["O", 0.0087, 0.9832, 0.6006], ["O", 0.517, 0.702, 0.6424], ["Ga", 0.5178, 0.9941, 0.6715], ["O", 0.9064, 0.6002, 0.7671], ["Ba", 0.8389, 0.5034, 0.6354], ["O", 0.2947, 0.9263, 0.915], ["Ga", 0.7215, 0.3756, 0.8836], ["O", 0.5109, 0.524, 0.9656], ["Ba", 0.4233, 0.0825, 0.877], ["O", 0.2276, 0.9408, 0.8418], ["O", 0.447, 0.3747, 0.6468], ["Ga", 0.1265, 0.3716, 0.7417], ["Ba", 0.883, 0.2419, 0.6944], ["O", 0.1719, 0.8396, 0.966], ["Ga", 0.5813, 0.8729, 0.7349], ["O", 0.4881, 0.8783, 0.8694], ["Ba", 0.4957, 0.1085, 0.7319], ["Ga", 0.4211, 0.5186, 0.6334], ["O", 0.4341, 0.0902, 0.6823], ["Ba", 0.07, 0.0343, 0.7383], ["O", 0.8973, 0.5195, 0.8906], ["O", 0.7074, 0.038, 0.9207], ["O", 0.6455, 0.2765, 0.8089], ["O", 0.811, 0.671, 0.9616], ["Ba", 0.9524, 0.3262, 0.9096], ["Ga", 0.1604, 0.486, 0.6137], ["O", 0.2347, 0.4012, 0.7718], ["O", 0.328, 0.1665, 0.602], ["Ga", 0.0926, 0.6853, 0.7525], ["Ba", 0.4627, 0.8069, 0.9234], ["O", 0.5977, 0.9641, 0.7029], ["Ba", 0.8354, 0.5521, 0.7137], ["O", 0.4846, 0.4864, 0.6002], ["O", 0.4913, 0.0161, 0.9617], ["O", 0.6834, 0.0362, 0.6526], ["O", 0.1629, 0.338, 0.5984], ["Ba", 0.3681, 0.0791, 0.801], ["O", 0.1014, 0.279, 0.8714], ["Ga", 0.7024, 0.0267, 0.6165], ["O", 0.6892, 0.8502, 0.9625], ["Ba", 0.8332, 0.3172, 0.7689], ["O", 0.7235, 0.8242, 0.7383], ["O", 0.9654, 0.4982, 0.6771], ["O", 0.056, 0.0195, 0.8028], ["O", 0.9785, 0.0965, 0.918], ["Ga", 0.0909, 0.1249, 0.8873], ["Ba", 0.1166, 0.6617, 0.8595], ["Ga", 0.1957, 0.5108, 0.9496], ["O", 0.8349, 0.6704, 0.5997], ["O", 0.1697, 0.7407, 0.7871], ["Ba", 0.7898, 0.9458, 0.79], ["O", 0.6428, 0.3281, 0.6026], ["Ba", 0.0001, 0.6937, 0.9308], ["O", 0.307, 0.5947, 0.8408], ["Ga", 0.4835, 0.3226, 0.6137], ["Ga", 0.8319, 0.0195, 0.945], ["O", 0.7331, 0.3005, 0.7228], ["Ga", 0.3774, 0.3571, 0.7733], ["Ga", 0.6647, 0.1607, 0.9443], ["O", 0.187, 0.3719, 0.7079], ["O", 0.0283, 0.5003, 0.9608], ["O", 0.5865, 0.647, 0.9147], ["Ba", 0.767, 0.0133, 0.8679], ["O", 0.8423, 0.1783, 0.6015], ["O", 0.1753, 0.3328, 0.9609], ["Ga", 0.146, 0.1617, 0.9439], ["O", 0.1188, 0.7995, 0.7243], ["O", 0.5533, 0.9503, 0.7645], ["Ba", 0.3636, 0.6672, 0.7832], ["O", 0.5384, 0.5323, 0.7683], ["Ga", 0.9837, 0.6377, 0.8015], ["Ba", 0.6328, 0.4992, 0.8224], ["O", 0.892, 0.8105, 0.6505], ["O", 0.2397, 0.4715, 0.6451], ["O", 0.6087, 0.7799, 0.8238], ["O", 0.5175, 0.9557, 0.6032], ["O", 0.5689, 0.3844, 0.8723], ["O", 0.9933, 0.0247, 0.964], ["Ba", 0.1189, 0.2774, 0.8198], ["O", 0.3002, 0.1429, 0.9619], ["O", 0.8211, 0.1641, 0.9637], ["O", 0.1277, 0.0771, 0.6884]]}, "definitions": "The barrier for holes is the channel's valence edge less the insulator's, and that for electrons is the insulator's conduction edge less the channel's. By our own rule, the glass's valence edge passes over one filled level for every 20 anions, which in oxides usually puts it 0.2 to 0.7 eV under the highest, and with nitrogen can put it further. Its conduction edge passes over up to as many empty levels that are spread over fewer than ten atoms.", "run_times": ["r²SCAN and HSE06 on the channel's crystal (4 atoms): 11 s on 16 vCPUs (Intel Xeon).", "melt, quench and vibrations of the glass with PET-MAD, 6 runs (108 atoms): 1,733 to 1,853 s each on 4 vCPUs (AMD EPYC).", "r²SCAN relaxation of the glass in the DFT code, 6 runs (108 atoms): 305 to 753 s each on 16 vCPUs (AMD EPYC, Intel Xeon).", "levels of the glass in the DFT code, once with HSE06 and twice with dielectric-dependent PBE0, 6 runs (108 atoms): 420 to 962 s each on 16 vCPUs (AMD EPYC, Intel Xeon).", "melt and quench of the insulator on the channel with PET-MAD, 10 runs (285 atoms): 1,143 to 1,319 s each on 16 vCPUs (AMD EPYC).", "r²SCAN relaxation of the stack in the DFT code, 10 runs (375 atoms): 440 to 1,675 s each on 16 vCPUs (Intel Xeon)."]}